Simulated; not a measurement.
{"formula": "La3Fe13B2", "space_group": "P6/mmm", "property": "magnetic ground state among collinear orders", "method": {"name": "r²SCAN", "program": "dft", "known_error": "On metals of V to Ni other than oxides and halides in our tests, it told rightly whether a magnet has a net moment or is an antiferromagnet in 82 of 96, made strong magnets' net moments 14% too large on average, and gave moments to 13 of 22 that have no magnetic order. Its competing phases and elements may have used any of our builds. Put on one zero, their energies agreed within 0.13 meV per atom in nine of ten, but about one magnetic run in fifty ended in another state."}, "notes": ["The moments are spins alone, and a site's is that within a sphere whose radius is about 0.4 of its atom's shortest bond.", "A label such as La1 counts that element's sites, in the structure's order.", "Moments that are too large can reverse the polarisation's sign, as they do in iron.", "r²SCAN puts the magnetic metals Cr, Fe and Co too low in energy beside many of their compounds, so one that has been made can seem unstable, most of all where that element is among its competing phases.", "In our tests r²SCAN made most magnetic metals' net moments too large, a few by over half. A weak moment can be several times too large, and even a large one may not be real."], "caution": "Some of these results are doubtful; see the notes after them.", "structure": {"cell": {"a": 5.209, "c": 11.163}, "sites": [["La", "1a", 0, 0, 0], ["La", "2e", 0, 0, 0.3278], ["Fe", "3g", 0.5, 0, 0.5], ["Fe", "4h", "1/3", "2/3", 0.3157], ["Fe", "6i", 0.5, 0, 0.1345], ["B", "2c", "1/3", "2/3", 0]], "relaxed_in": "r²SCAN", "starting_structure": "a guess, made by putting other elements into another crystal's structure, and relaxing or resizing it with learned potentials"}, "values": {"magnetic_order": "ferromagnetic", "kind_of_order_is_decided_in_this_method": true, "net_moment_μB_per_formula_unit": 29.25, "magnetisation_T": 1.3, "site_moments_μB": {"La1": -0.25, "La2": -0.34, "Fe1": 2.73, "Fe2": 2.79, "Fe3": 2.33, "B": -0.21}, "spin_polarisation_at_fermi_level_percent": -47, "list_of_orders": [{"order": "parallel spins", "energy_meV_per_magnetic_atom": 0}, {"order": "spins opposed in none of the Fe2–Fe3 pairs at 2.52 Å, none of the Fe1–Fe2 pairs at 2.55 Å and all of the Fe3–Fe3 pairs at 3.00 Å", "energy_meV_per_magnetic_atom": 10.8}, {"order": "spins opposed in none of the Fe2–Fe3 pairs at 2.52 Å, half of the Fe1–Fe2 pairs at 2.55 Å and all of the Fe3–Fe3 pairs at 3.00 Å", "energy_meV_per_magnetic_atom": 54}, {"order": "spins opposed in all of the Fe2–Fe3 pairs at 2.52 Å, none of the Fe1–Fe2 pairs at 2.55 Å and all of the Fe3–Fe3 pairs at 3.00 Å", "energy_meV_per_magnetic_atom": 132}]}, "ground_state": {"method": "r²SCAN", "program": "dft", "energy_above_hull_meV_per_atom": 110}, "notes_on_the_results": {"notes": ["By their coarse meshes of k-points, the list's energies can be several meV off.", "The polarisation is averaged over about 0.1 eV, and is negative since it favours the minority spin.", "The opposed moments on La are too small to count in the order's name, and over 0.5 μB they would make it ferrimagnetic.", "This is the lowest state found from 22 collinear starts. The list's distances and energies, per Fe, are from rougher runs with fewer k-points, on the structure relaxed from parallel spins. With the two compared states relaxed and with the full k-points, the best other state lies 10.4 meV per Fe higher. The list leaves out further states, from +105 up."]}}